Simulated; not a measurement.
{"formula": "CaP", "space_group": "P-6m2", "property": "effective masses", "method": {"name": "r²SCAN without spin–orbit coupling or phonons, as the bare bands' conductivity masses, averaged over each edge's carriers at 300 K", "program": "The DFT code and BoltzTraP2 26.3.1", "known_error": "In our tests against HSE06 with spin–orbit coupling, r²SCAN's mean masses were 8% off for the electrons of 12 semiconductors and 13% off for the holes of nine, which were mostly too light."}, "notes": ["A carrier's mass is the harmonic mean over directions.", "The distance to the next band is the least at one k-point, among the states within 0.1 eV of the edge."], "values": {"electron_mass_mₑ": 0.27, "electron_masses_by_direction_mₑ": {"in the ab plane": 1.8, "along c": 0.1}, "electron_density_of_states_mass_mₑ": 0.63, "effective_density_of_conduction_states_at_300_K_per_cm3": 1.3e+19, "conduction_bottom_at": "A", "distance_to_the_next_conduction_band_eV": 2.17, "hole_mass_mₑ": 0.59, "hole_masses_by_direction_mₑ": {"in the ab plane": 0.7, "along c": 0.45}, "hole_density_of_states_mass_mₑ": 0.92, "effective_density_of_valence_states_at_300_K_per_cm3": 2.2e+19, "valence_top_at": "Γ", "distance_to_the_next_valence_band_eV": 0.0}, "structure": {"cell": {"a": 4.469, "c": 5.609}, "sites": [["Ca", "1a", 0, 0, 0], ["Ca", "1d", "1/3", "2/3", 0.5], ["P", "2i", "2/3", "1/3", 0.2093]], "relaxed_in": "r²SCAN", "starting_structure": "a calculated one from the Alexandria database"}, "ground_state": {"method": "r²SCAN", "program": "dft", "energy_above_hull_meV_per_atom": 42, "magnetic_order": "none"}, "notes_on_the_results": {"notes": ["Two bands meet at the valence top, to within 5 meV.", "The remaining notes are on the crystal's structure and ground state.", "The crystal lies 42 meV per atom above another structure of this formula, one from the Materials Project in space group P-62m.", "At its size, the gap in r²SCAN is typically 20 to 40% too narrow, by our tests, and can be under half the real one."]}, "run_times": {"this_property": ["r²SCAN single point with band energies, 6 runs (4 atoms, 294 k-points): from 8 s (bands at 60 k-points) to 12 s (bands at 320 k-points) on 4 vCPUs (AMD EPYC), summing to 54 s.", "BoltzTraP2, band interpolation and Boltzmann transport (4 atoms, 3 bands, 669 irreducible k-points): 57 s on 4 vCPUs (AMD EPYC).", "Together these used 7.4 vCPU-minutes."]}}